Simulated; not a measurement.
{"formula": "Ba3Ti2O7", "space_group": "I4/mmm", "property": "effective masses", "method": {"name": "r²SCAN without spin–orbit coupling or phonons, as the bare bands' conductivity masses, averaged over each edge's carriers at 300 K", "program": "The DFT code and BoltzTraP2 26.3.1"}, "notes": ["A carrier's mass is the harmonic mean over directions.", "The distance to the next band is the least at one k-point, among the states within 0.1 eV of the edge.", "Values are capped at 50 mₑ. A heavier mass is only rough, and the interpolation's noise can make it far too light.", "Coordinates of k are in the reciprocal axes of the conventional cell.", "The remaining notes are on the crystal's structure and ground state.", "The gap in r²SCAN is typically 20 to 30% too narrow, by our tests."], "caution": "Some of these results are doubtful; see the notes after them.", "structure": {"cell": {"a": 4.005, "c": 21.341}, "sites": [["Ba", "2a", 0, 0, 0], ["Ba", "4e", 0, 0, 0.1833], ["Ti", "4e", 0, 0, 0.405], ["O", "2b", 0, 0, 0.5], ["O", "4e", 0, 0, 0.3142], ["O", "8g", 0, 0.5, 0.0945]], "relaxed_in": "r²SCAN", "starting_structure": "a calculated one from the Alexandria database"}, "values": {"electron_mass_mₑ": 0.72, "electron_masses_by_direction_mₑ": {"in the ab plane": 0.48, "along c": "over 50"}, "electron_density_of_states_mass_mₑ": 1.6, "effective_density_of_conduction_states_at_300_K_per_cm3": 5.2e+19, "conduction_bottom_at": "Γ", "distance_to_the_next_conduction_band_eV": 0.05, "hole_mass_mₑ": 4.7, "hole_masses_by_direction_mₑ": {"in the ab plane": 4.0, "along c": 7.0}, "hole_density_of_states_mass_mₑ": 14, "effective_density_of_valence_states_at_300_K_per_cm3": 1.3e+21, "valence_top_at": "zone-boundary point k = (0.5, 0, 0.5)", "distance_to_the_next_valence_band_eV": 0.0}, "ground_state": {"method": "r²SCAN", "program": "dft", "energy_above_hull_meV_per_atom": 7, "magnetic_order": "none"}, "notes_on_the_results": {"notes": ["Electrons, whose edge lies at Γ: 0.48 mₑ in the ab plane and 3900 along c, with a harmonic mean of 0.72. Their density-of-states mass, with all bands and valleys, is 1.62 mₑ. At the edge's own wavevector, the next band lies 0.06 eV higher. Among the states within 0.1 eV of the edge, that vertical distance falls to about 0.05 eV."], "on_the_method": {"known_error": "We have no test on bands as narrow as its holes', whose masses depend strongly on the functional, and whose real carriers often hop as small polarons, while in our tests the electrons' masses of 12 semiconductors were 8% off HSE06's."}}, "run_times": {"this_property": ["r²SCAN single point with band energies, 2 runs (12 atoms, 64 k-points): 5 s (bands at 1 k-point) and 11 s (bands at 40 k-points) on 4 vCPUs (Intel Xeon).", "r²SCAN single point with band energies, 5 runs (12 atoms, 64 k-points): from 8 s (bands at 229 k-points) to 20 s (bands at 320 k-points) on 16 vCPUs, summing to 62 s.", "BoltzTraP2, band interpolation and Boltzmann transport (12 atoms, 8 bands, 696 irreducible k-points): 18 s on 4 vCPUs (Intel Xeon).", "Together these used 19 vCPU-minutes."]}}